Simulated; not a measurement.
{"formula": "MgZrTi3S8", "space_group": "R-3m", "property": "electric field gradients and quadrupole couplings", "method": {"name": "r²SCAN", "program": "dft", "known_error": "In our tests on 74 crystals, none a known magnet or with a U, 83 quadrupole couplings lay typically 10% from the measured ones, but small ones can be far off, and in four salts with nearly degenerate d orbitals Fe's Mössbauer splittings were mostly 1.6 to 3 times too large."}, "notes": ["The gradients are for atoms at rest. Vzz is the tensor's principal value of largest size. A coupling is the size of eQVzz/h, for the isotope's tabulated quadrupole moment Q (Stone, IAEA, INDC(NDS)-0833, 2021). A site's number counts its element's sites in the structure's order.", "The remaining notes are on the crystal's structure and ground state.", "Without a U, r²SCAN can turn an insulating sulfide or selenide with moments into a metal, as r²SCAN did GaV₄S₈ in our tests, though most such metals had no gap in HSE06 either."], "caution": "Some of these results are doubtful; see the notes after them.", "structure": {"cell": {"a": 6.997, "c": 18.652}, "sites": [["Mg", "3a", 0, 0, 0], ["Zr", "3b", 0, 0, 0.5], ["Ti", "9d", 0.5, 0, 0.5], ["S", "6c", 0, 0, 0.24], ["S", "18h", 0.1621, 0.8379, 0.0878]], "relaxed_in": "r²SCAN", "starting_structure": "a calculated one, made by putting other elements into a structure from the Materials Project or the Crystallography Open Database and relaxing it with the learned potential PET-OMat"}, "values": {"sites": {"Mg": {"Vzz_1e21_V_per_m2": -0.12, "asymmetry": 0.09, "isotope": "25Mg", "quadrupole_coupling_size_MHz": 0.565, "highest_NQR_line_MHz": 0.169}, "Zr": {"Vzz_1e21_V_per_m2": -2.27, "asymmetry": 0.01, "isotope": "91Zr", "quadrupole_coupling_size_MHz": 9.65, "highest_NQR_line_MHz": 2.89}, "Ti": {"Vzz_1e21_V_per_m2": -2.26, "asymmetry": 0.62, "isotope": "49Ti", "quadrupole_coupling_size_MHz": 13.5, "highest_NQR_line_MHz": 2.78}, "S1": {"Vzz_1e21_V_per_m2": -1.39, "asymmetry": 0.17, "isotope": "33S", "quadrupole_coupling_size_MHz": 2.33, "highest_NQR_line_MHz": 1.17}, "S2": {"Vzz_1e21_V_per_m2": 0.98, "asymmetry": 0.48, "isotope": "33S", "quadrupole_coupling_size_MHz": 1.64, "highest_NQR_line_MHz": 0.852}}}, "ground_state": {"method": "r²SCAN", "program": "dft", "energy_above_hull_meV_per_atom": 23, "magnetic_order": "antiferromagnetic"}, "notes_on_the_results": {"notes": ["At Ti, a coarser mesh of k-points changes the gradient by 9%.", "At Mg, Zr, S1 and S2, a coarser mesh of k-points may change the gradient by up to a quarter, or by 0.04 × 10²¹ V/m² where it is small.", "The gradients are those of the magnetic state, whose order, uneven filling of the orbitals or slight distortion can give a site a gradient or an asymmetry that the structure's symmetry forbids. Where it makes a site's atoms differ, the largest is given. Vzz runs from −2.26 to −1.72 at Ti and from +0.76 to +0.98 at S2. An NQR line leaves out the hyperfine field of that order, which would split it.", "The remaining notes are on the crystal's structure and ground state.", "DFT often gives a metal weak moments that the real one lacks, so this one's may not be real."]}, "run_times": {"this_property": ["r²SCAN single point with electric field gradients, 2 runs (26 atoms, spin-polarised): 95 s (96 k-points) and 3.9 min (192 k-points) on 16 vCPUs (AMD EPYC)."]}}